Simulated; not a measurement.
{"subject": "A step of wet etching: the Zr–O bond of Zr(OH)₃–OZr(OH)₃, attacked in water by OH⁻, with 4 further water molecules", "context": "The cluster is a free molecule that stands for one site of ZrO₂, with no lattice to hold it. A metal starts with at most four neighbours here, fewer than it has in many solids, and so may react far more easily than its film. Its levels include its uptake of water, which is taken to be fast, so they aren't like for like with a nonmetal's. It can take up only the case's own few waters, which it shares with any second metal, so it may still have too few. The etchant is met in TMAH, KOH and ammonia baths. Clusters and etchants are crossed systematically, so this needn't be a workable etch, and one step's rate isn't a film's etch rate.", "cluster_smiles": "[OH][Zr]([OH])([OH])[O:2][Zr:1]([OH])([OH])[OH]", "etchant_smiles": "[OH-:3]", "numbered_atoms": "1 is the centre, 2 leaves it, and 3 or an atom like it attacks. Protons on N, O, S and halogens are free to move, so the names are of the starting forms.", "total_charge": -1, "method": {"search": "A learned potential (OrbMol-v2), with a correction for the solvent that we fitted to DFT, searched at random for the complexes, intermediates and saddles, with protons passing directly or by way of the other molecules. It kept only paths on which the named etchant breaks the named bond, though a water may bind the centre too, and which leave the cluster's other bonds whole. So an attack by another of the molecules, on another bond or on a capping group may be faster. It also left out structures with a further bridge to a metal, which can be much lower. Most of that search ran on a quicker network that we taught to copy the potential, which then refined the lowest. A second search tried more of the waters on each metal, and other ways of sharing them and their protons, at the minima and saddles of the likelier paths, and a third did so again at those that then seemed to decide the barrier. DFT converged those that seemed clearly lower, and ωB97M-V chose among them. B3LYP-D4 binds each of a metal's ligands about 10 kJ/mol more weakly than ωB97M-V. That, and its liking for H₃O⁺, were then allowed for in choosing those forms, the paths and the side wells. All structures are closed shells, so no path by way of radicals, or of the solid's own electrons and holes, was searched.", "structures_and_vibrations": "B3LYP-D4 in PySCF, in a C-PCM continuum of water with SMD's radii (but at least 2 Å for metals), then converged the lowest candidates, followed each saddle downhill to both its ends by relaxations in short steps, and gave the vibrations, by differences of its forces. Its basis is def2-SVP on H to F, and def2-TZVP on heavier atoms without the main groups' f functions, with diffuse functions on N, chalcogens and halogens. Every structure, vibration and energy here is from DFT or beyond. ", "energies": "Final energies are single points by PySCF, in the def2-TZVPD basis with density fitting, in SMD's continuum of water at 25 °C, with SMD18's radii for Br and I and at least 2 Å for each metal. Elements past Kr have def2's scalar-relativistic core potentials, and there is no other relativity, no spin–orbit coupling and no counterpoise correction. The second continuum is C-PCM, with 1.2 times the van der Waals radii (1.32 Å for H, and at least 2.4 Å for metals) and no surface tensions. The values in a vacuum are on the same structures. There most ions with two or more negative charges don't bind their last electrons, which only the basis holds in. CCSD(T) is a composite estimate of its basis limit in a vacuum, with ωB97M-V's solvation energy added: Hartree–Fock in quadruple zeta, MP2's correlation extrapolated from triple and quadruple zeta (both by PySCF), and Psi4's DLPNO-CCSD(T) less its local MP2 in triple zeta, with its normal cut-offs, but for a tight one on pairs and looser ones on triples. The bases are jun-cc-pV(n+d)Z for H, B to F and Al to Cl, cc-pwCVnZ for the d block, and aug-cc-pwCVnZ less its highest diffuse shell for the heavier p block, with core potentials from Cu on. The d block's outer cores and the heavier p block's d shells are correlated, and other cores are frozen. On 14 small reactions of ours, the local approximation was 0.014 eV (0.6% of their mean size) from canonical CCSD(T) on average, and at most 0.04 eV (3%), and bound every complex a little too weakly.", "charges_and_bond_orders": "Charges, Wiberg's bond orders (both in intrinsic atomic orbitals) and frontier levels are ωB97M-V's in SMD. Atoms are numbered by their lines in that point's own structure, and angles are in degrees.", "free_energies": "A free energy adds to each method's energy the zero-point and thermal terms of a rigid rotor and harmonic oscillator, with Grimme's free-rotor entropy for soft modes, at 1 mol/L. Each state is the lowest arrangement that was found for it, with no symmetry number or entropy of conformers, so values are for one bond. Changes of conformer and of hydrogen bonds, the moves of protons away from an intermediate's centre or within the reactants' and products' complexes, and a metal's uptake of water are all taken to be fast.", "barriers_and_rates": "The barrier is the largest rise in free energy along the path, from the separate reactants, their complex, or any intermediate that is reached before that rise's top. B3LYP-D4, with estimated thermal terms, judges which minima off the path are so reached. But where such a minimum seemed deep enough to raise the barrier, and its way in lay within about 30 kJ/mol of that top, ωB97M-V at 25 °C settles it for all methods. Every method's barrier is along the path that is lowest by ωB97M-V, which needn't be its own lowest. Rates are Eyring's, with no tunnelling or recrossing. The continuum is that of pure water at 25 °C at every temperature, which is a rough stand-in for a hot or concentrated bath, and its own entropy is counted in the energy. Bringing molecules together costs a gas's entropy here, so a barrier from the separate reactants probably grows too fast with temperature, by roughly 15 kJ/mol in 100 K, and these rates give no reliable activation energy."}, "known_errors": "These calculations missed their check against measurements, in every method. On 31 measured rates of molecules in water, ωB97M-V's barriers are 13 kJ/mol (17%) off on average, which is over a hundredfold in rate. It orders 49 of 53 clearly different pairs of molecules' rates rightly, but its differences are about as far off as the measured ones are large. Against 19 etch rates of Si, Ge and their compounds, each taken as one site's barrier, it's 27 kJ/mol (30%) off, and orders only 16 of 21 clear pairs rightly, so it doesn't predict selectivities. Its 22 activation energies are 30 kJ/mol (51%) too low on average. No molecule tested an oxidation, fluoride's attack on Si, or any bond of Si or Ge but Si–O, and nothing tested HfO₂, ZrO₂, a low-k film or any III–V compound but AlN. For metals, ωB97M-V's barriers are 15 kJ/mol (29%) too low on average for eight exchanges on dissolved Al and Ga. Against nine etch rates of metals' oxides they are 44 (54%) too low, and order only 8 of 14 clear pairs rightly. Water's own path also runs in such a bath, so a barrier above water's doesn't mean that this etchant slows the step. In our own tests, three new searches in place of the one, with an earlier and less thorough way of following them up, moved 102 barriers by 4 kJ/mol (6%) on average, 13 of them by over 10, and by at most 26. Converging and vibrating the structures again in a triple-zeta basis on every atom moved 21 smaller cases' barriers by 1.2 kJ/mol (1.4%) on average, and by at most 4. The forces leave out the grid's response. Adding it, on a finer grid, moved 34 structures' free energies by 0.3 kJ/mol on average (0.4% of a typical barrier), and by at most 3.", "separate_reactants": {"about": "The zero of every level is the cluster alone at 1 mol/L, and the etchant together with its waters at 1 mol/L, each in the continuum. Its metal has taken up no more water there, so the other levels include any that it then binds. The etchant's waters are arranged as in a further search, for forms with fewer hydrogen bonds, whose softer vibrations lower the free energy. ", "cluster": {"centre": "Zr6", "centre's_charge": 1.84, "centre's_neighbours": [{"atoms": "Zr6–O5", "group": "O(Zr), which leaves", "length_ang": 1.965, "bond_order": 0.93, "charge": -0.84, "hydrogen_bonds_accepted": 0}, {"atoms": "Zr6–O7", "group": "OH", "length_ang": 2.01, "bond_order": 0.8, "charge": -0.86, "hydrogen_bonds_accepted": 1, "angle_from_the_leaving_atom": 103}, {"atoms": "Zr6–O8", "group": "OH", "length_ang": 1.994, "bond_order": 0.86, "charge": -0.87, "hydrogen_bonds_accepted": 0, "angle_from_the_leaving_atom": 111}, {"atoms": "Zr6–O9", "group": "OH", "length_ang": 1.986, "bond_order": 0.89, "charge": -0.86, "hydrogen_bonds_accepted": 0, "angle_from_the_leaving_atom": 114}], "highest_filled_eV": -10.892, "lowest_empty_eV": 0.507}, "etchant_with_its_waters": {"molecules": "OH⁻ + 4 H₂O", "highest_filled_eV": -9.997}}, "mechanism": "hydrolysis, in which the metal's uptake of water isn't counted as a step of its own", "lowest_path_found": [{"point": "the reactants' complex", "molecules": "Zr₂H₁₃O₁₁⁻ + H₂O", "free_energy_at_25_C_kJ_per_mol": {"ωB97M-V": -119.1, "PBE0-D3(BJ)": -84.8, "r²SCAN-D4": -107.6, "LC-ωPBE-D3(BJ)": -110.5, "ωB97M-V in C-PCM": -173.2}, "energy_without_thermal_terms_by_ωB97M-V_kJ_per_mol": -206.0, "centre": "Zr6", "centre's_charge": 1.72, "centre's_neighbours": [{"atoms": "Zr6–O5", "group": "OH(Zr), which leaves", "length_ang": 2.201, "bond_order": 0.44, "charge": -0.84, "hydrogen_bonds_accepted": 0}, {"atoms": "Zr6–O7", "group": "OH", "length_ang": 2.017, "bond_order": 0.84, "charge": -0.87, "hydrogen_bonds_accepted": 0, "angle_from_the_leaving_atom": 99}, {"atoms": "Zr6–O8", "group": "OH₂", "length_ang": 2.308, "bond_order": 0.31, "charge": -0.75, "hydrogen_bonds_accepted": 0, "angle_from_the_leaving_atom": 82}, {"atoms": "Zr6–O9", "group": "OH", "length_ang": 2.031, "bond_order": 0.8, "charge": -0.89, "hydrogen_bonds_accepted": 0, "angle_from_the_leaving_atom": 163}, {"atoms": "Zr6–O11", "group": "OH", "length_ang": 2.125, "bond_order": 0.57, "charge": -0.88, "hydrogen_bonds_accepted": 1, "angle_from_the_leaving_atom": 84}, {"atoms": "Zr6–O14", "group": "OH", "length_ang": 2.094, "bond_order": 0.65, "charge": -0.9, "hydrogen_bonds_accepted": 1, "angle_from_the_leaving_atom": 79}]}, {"point": "saddle 1", "what": "Between the two ends of its descents, Zr6–O5 breaks.", "unstable_mode_per_cm": "97i", "that_mode_mostly_changes": ["O5–Zr6"], "free_energy_at_25_C_kJ_per_mol": {"ωB97M-V": -73.2, "PBE0-D3(BJ)": -47.9, "r²SCAN-D4": -68.4, "LC-ωPBE-D3(BJ)": -65.4, "ωB97M-V in C-PCM": -129.4}, "energy_without_thermal_terms_by_ωB97M-V_kJ_per_mol": -157.0, "centre": "Zr6", "centre's_charge": 1.74, "centre's_neighbours": [{"atoms": "Zr6–O5", "group": "OH(Zr), which leaves", "length_ang": 3.083, "bond_order": 0.06, "charge": -0.86, "hydrogen_bonds_accepted": 1}, {"atoms": "Zr6–O7", "group": "OH", "length_ang": 2.021, "bond_order": 0.83, "charge": -0.9, "hydrogen_bonds_accepted": 0, "angle_from_the_leaving_atom": 78}, {"atoms": "Zr6–O8", "group": "OH", "length_ang": 2.003, "bond_order": 0.86, "charge": -0.86, "hydrogen_bonds_accepted": 0, "angle_from_the_leaving_atom": 173}, {"atoms": "Zr6–O9", "group": "OH", "length_ang": 2.111, "bond_order": 0.58, "charge": -0.88, "hydrogen_bonds_accepted": 1, "angle_from_the_leaving_atom": 77}, {"atoms": "Zr6–O11", "group": "OH", "length_ang": 2.07, "bond_order": 0.68, "charge": -0.91, "hydrogen_bonds_accepted": 1, "angle_from_the_leaving_atom": 63}, {"atoms": "Zr6–O13", "group": "OH", "length_ang": 2.125, "bond_order": 0.57, "charge": -0.88, "hydrogen_bonds_accepted": 1, "angle_from_the_leaving_atom": 82}]}, {"point": "the products' complex", "molecules": "ZrH₇O₆⁻ + ZrH₈O₆", "free_energy_at_25_C_kJ_per_mol": {"ωB97M-V": -102.6, "PBE0-D3(BJ)": -72.1, "r²SCAN-D4": -97.6, "LC-ωPBE-D3(BJ)": -95.0, "ωB97M-V in C-PCM": -159.6}, "energy_without_thermal_terms_by_ωB97M-V_kJ_per_mol": -179.8, "centre": "Zr6", "centre's_charge": 1.7, "centre's_neighbours": [{"atoms": "Zr6–O5", "group": "OH(Zr), which leaves", "length_ang": 6.488, "bond_order": 0, "charge": -0.91, "hydrogen_bonds_accepted": 0}, {"atoms": "Zr6–O7", "group": "OH", "length_ang": 2.027, "bond_order": 0.8, "charge": -0.89, "hydrogen_bonds_accepted": 0}, {"atoms": "Zr6–O8", "group": "OH", "length_ang": 2.034, "bond_order": 0.8, "charge": -0.89, "hydrogen_bonds_accepted": 0}, {"atoms": "Zr6–O9", "group": "OH₂", "length_ang": 2.271, "bond_order": 0.35, "charge": -0.75, "hydrogen_bonds_accepted": 0}, {"atoms": "Zr6–O10", "group": "OH", "length_ang": 2.043, "bond_order": 0.78, "charge": -0.9, "hydrogen_bonds_accepted": 0}, {"atoms": "Zr6–O11", "group": "OH", "length_ang": 2.116, "bond_order": 0.58, "charge": -0.87, "hydrogen_bonds_accepted": 1}, {"atoms": "Zr6–O14", "group": "OH₂", "length_ang": 2.26, "bond_order": 0.36, "charge": -0.74, "hydrogen_bonds_accepted": 0}]}], "barrier": {"at_25_C_kJ_per_mol": {"ωB97M-V": 45.8, "PBE0-D3(BJ)": 36.8, "r²SCAN-D4": 39.2, "LC-ωPBE-D3(BJ)": 45.1, "ωB97M-V in C-PCM": 43.8}, "range_over_the_methods_kJ_per_mol": 9.0, "that_range_as_percent_of_ωB97M-V's_barrier": 20, "by_ωB97M-V_it_runs": "from the reactants' complex to saddle 1", "its_parts_by_ωB97M-V_kJ_per_mol": {"energy_in_a_vacuum": 45.3, "the_continuum": 3.7, "zero_point_energy": -2.1, "thermal_enthalpy": -1.1, "minus_T_times_entropy": 0.0}, "the_same_rise_by_the_structures'_B3LYP-D4_kJ_per_mol": 39.9}, "rates": [{"celsius": 25, "barrier_by_ωB97M-V_kJ_per_mol": 45.8, "log10_of_the_rate_per_second_with_1_mol_per_L_of_etchant": {"ωB97M-V": 4.8, "PBE0-D3(BJ)": 6.3, "r²SCAN-D4": 5.9, "LC-ωPBE-D3(BJ)": 4.9, "ωB97M-V in C-PCM": 5.1}}, {"celsius": 80, "barrier_by_ωB97M-V_kJ_per_mol": 46.1, "log10_of_the_rate_per_second_with_1_mol_per_L_of_etchant": {"ωB97M-V": 6.1, "PBE0-D3(BJ)": 7.4, "r²SCAN-D4": 7.0, "LC-ωPBE-D3(BJ)": 6.2, "ωB97M-V in C-PCM": 6.3}}], "net_reaction": {"about": "That bond's reaction with the neutral reagent, between separate molecules in the continuum with no explicit water, each at 1 mol/L but for water, which is pure. Against eight measured equilibria, ωB97M-V's net reactions are 28 kJ/mol (109%) too favourable for the four in which HF replaces a borate's OH, and 6 (47%) off on average for the rest.", "smiles": "O + [OH][Zr]([OH])([OH])[O][Zr]([OH])([OH])[OH] >> [OH][Zr]([OH])([OH])[OH] + [OH][Zr]([OH])([OH])[OH]", "free_energy_at_25_C_kJ_per_mol": {"ωB97M-V": 3.5, "PBE0-D3(BJ)": 7.0, "r²SCAN-D4": 6.9, "LC-ωPBE-D3(BJ)": 4.0, "CCSD(T)": 14.0, "ωB97M-V in C-PCM": -0.5}, "energy_without_thermal_terms_by_ωB97M-V_kJ_per_mol": 39.0}, "starts_in_the_search": 10948, "series": ["M(OH)₃–OM(OH)₃, in which what changes is the element M", "Zr(OH)₃–OZr(OH)₃ with each etchant"], "structures_ang": {"the separate cluster": ["O -2.193 0.197 0.410", "Zr -0.830 1.626 0.613", "O -0.705 2.315 2.484", "O -1.152 3.175 -0.607", "O 0.803 0.642 0.095", "Zr 1.154 -1.198 -0.498", "O -0.678 -2.026 -0.481", "O 2.355 -2.143 0.782", "O 2.017 -1.304 -2.283", "H -1.859 -0.671 0.086", "H -0.730 1.782 3.292", "H -1.416 3.128 -1.537", "H -1.011 -2.685 -1.108", "H 2.250 -2.194 1.743", "H 1.997 -0.644 -2.992"], "the reactants' complex": ["O -0.060 3.470 0.937", "Zr -1.102 1.743 0.663", "O 0.345 0.881 2.247", "O -2.428 2.173 2.162", "O 0.375 0.787 -0.659", "Zr 1.680 -0.982 -0.753", "O 3.303 -0.147 -1.611", "O -0.007 -1.899 0.528", "O 2.363 -2.896 -0.750", "O -2.154 -0.955 -2.039", "O 2.305 -0.360 1.180", "O -2.109 2.388 -0.972", "O -1.936 -0.238 0.659", "O 0.558 -1.222 -2.504", "H -0.069 0.277 2.881", "H 3.092 0.201 1.236", "H -3.073 1.541 2.507", "H 4.069 0.269 -1.193", "H -0.331 -2.757 0.217", "H 1.876 -3.696 -0.514", "H -1.191 -1.058 -2.241", "H 1.156 0.379 1.864", "H 0.518 3.764 1.653", "H 0.105 0.994 -1.568", "H -2.390 1.803 -1.689", "H -2.165 -0.703 -1.088", "H -0.826 -1.286 0.618", "H -2.646 -0.469 1.274", "H 0.741 -2.004 -3.044"], "saddle 1": ["O 0.116 0.556 2.231", "Zr 0.585 2.028 0.495", "O -0.626 3.316 1.529", "O 0.944 3.157 -1.143", "O 1.183 0.259 -0.392", "Zr -0.359 -2.410 -0.309", "O 0.563 -2.526 -2.104", "O -1.136 -4.254 -0.224", "O -1.779 -1.085 -1.135", "O -1.442 1.326 -0.327", "O 1.459 -2.334 0.677", "O 2.297 2.478 1.485", "O -1.108 -1.573 1.494", "O 1.549 -0.003 -3.018", "H -0.359 0.932 2.987", "H -1.554 3.222 1.778", "H 0.557 4.018 -1.350", "H 0.922 -1.762 -2.598", "H -1.545 -4.639 0.564", "H -1.826 -1.090 -2.102", "H -2.260 1.627 0.094", "H 1.453 -2.239 1.641", "H 1.567 -0.505 0.081", "H -1.599 0.367 -0.652", "H 2.567 2.117 2.340", "H -0.381 -0.303 1.968", "H -2.046 -1.331 1.480", "H 0.839 0.495 -3.449", "H 1.415 0.154 -2.040"], "the products' complex": ["O -1.238 3.526 1.831", "Zr 0.109 2.525 0.665", "O 0.536 0.787 1.829", "O 1.735 3.369 1.625", "O 0.212 3.907 -0.848", "Zr -0.113 -2.570 -0.655", "O -0.283 -3.135 -2.595", "O 1.189 -4.025 -0.086", "O -1.299 -0.769 -1.367", "O -1.743 -3.588 0.039", "O 1.521 -1.230 -0.757", "O -1.536 1.374 -0.074", "O 1.295 1.305 -0.871", "O -0.385 -1.494 1.314", "H -2.193 3.395 1.758", "H 0.004 -0.549 1.529", "H 2.130 3.004 2.428", "H -0.811 -2.704 -3.280", "H 2.150 -3.939 -0.160", "H -1.299 -0.544 -2.308", "H -1.402 0.122 -0.831", "H 2.338 -1.442 -0.285", "H 0.789 3.895 -1.623", "H -2.137 -3.589 0.921", "H -2.389 1.396 0.380", "H 1.385 0.280 -0.829", "H 1.260 1.555 -1.806", "H 1.396 0.719 2.266", "H -1.223 -1.581 1.790"]}, "run_times": ["search by a learned potential (OrbMol-v2) plus a model of solvation (29 atoms): 871 s on 32 vCPUs (AMD EPYC).", "convergence of saddles, with the descents to their ends, by B3LYP-D4 in C-PCM water, in PySCF, 2 runs (29 atoms): 449 to 1,149 s each on 16 vCPUs (AMD EPYC).", "relaxation of the lowest candidates by B3LYP-D4 in C-PCM water, in PySCF, 4 runs (29 atoms): 387 to 786 s each on 16 vCPUs (AMD EPYC).", "search by a learned potential (OrbMol-v2) plus a model of solvation, 5 runs (14 to 29 atoms): 187 to 852 s each on 16 vCPUs (AMD EPYC, Intel Xeon).", "vibrations by B3LYP-D4 in C-PCM water, in PySCF, 3 runs (29 atoms): 788 to 1,123 s each on 32 vCPUs (AMD EPYC, Intel Xeon).", "def2-TZVPD single points in PySCF, in four functionals in SMD water, and in ωB97M-V also in C-PCM and a vacuum, 5 runs (29 atoms): 951 to 1,422 s each on 8 vCPUs (AMD EPYC, Intel Xeon).", "relaxation of the lowest candidates by B3LYP-D4 in C-PCM water, in PySCF (15 atoms): 233 s on 8 vCPUs (AMD EPYC).", "vibrations by B3LYP-D4 in C-PCM water, in PySCF (15 atoms): 340 s on 16 vCPUs (AMD EPYC).", "search by a learned potential (OrbMol-v2) plus a model of solvation, with no result as it stopped with an error: 64 s on 16 vCPUs (AMD EPYC).", "relaxation of the lowest candidates by B3LYP-D4 in C-PCM water, in PySCF, 3 runs (3 to 14 atoms): 17 to 136 s each on 4 vCPUs (AMD EPYC).", "vibrations by B3LYP-D4 in C-PCM water, in PySCF, 3 runs (3 to 14 atoms): 7 to 258 s each on 4 vCPUs (AMD EPYC, Intel Xeon).", "search by a learned potential (OrbMol-v2) plus a model of solvation, 2 runs (3 to 9 atoms): 10 to 228 s each on 4 vCPUs (AMD EPYC).", "def2-TZVPD single points in PySCF, in four functionals in SMD water, and in ωB97M-V also in C-PCM and a vacuum, 4 runs (3 to 15 atoms): 18 to 511 s each on 4 vCPUs (AMD EPYC)."]}